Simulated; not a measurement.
{"formula": "Ca4Sb3", "space_group": "Pbam", "property": "refractive index and optical absorption", "method": {"name": "r²SCAN+rVV10 by independent particles, moved to HSE06's gap, without excitons, local fields, phonons or spin–orbit coupling", "program": "dft", "known_error": "In our tests on 54 crystals with direct gaps over 1.2 eV, it missed the refractive index measured below the gap by 3% on average, while Abbe numbers were about a quarter too high, and absorption near the edge was often only half the measured."}, "notes": ["Local fields, which are strong in a molecule or a molecular ion, would lower the index most along its bonds, and can halve the birefringence. If p, d or f levels of Sb form a band edge, spin–orbit coupling mixes them, which can brighten a weak or forbidden transition, though not one that parity forbids, and can shrink the spread between polarisations.", "Coordinates of k are in the reciprocal axes of the conventional cell."], "caution": "Some of these results are doubtful; see the notes after them.", "structure": {"cell": {"a": 12.188, "b": 12.602, "c": 11.091}, "sites": [["Ca", "4e", 0, 0, 0.1895], ["Ca", "4g", 0.1006, 0.2925, 0], ["Ca", "4g", 0.2245, 0.5772, 0], ["Ca", "4h", 0.1306, 0.1483, 0.5], ["Ca", "8i", 0.0875, 0.7367, 0.2656], ["Ca", "8i", 0.1813, 0.4381, 0.3253], ["Sb", "4f", 0, 0.5, 0.1304], ["Sb", "4g", 0.1374, 0.8548, 0], ["Sb", "4h", 0.0396, 0.6082, 0.5], ["Sb", "4h", 0.1308, 0.8879, 0.5], ["Sb", "8i", 0.1677, 0.1762, 0.2332]], "relaxed_in": "r²SCAN+rVV10", "starting_structure": "a guess, made by putting other elements into another crystal's structure, and relaxing or resizing it with learned potentials"}, "values": {"refractive_index_at_long_wavelengths": 3.24, "electronic_permittivity": 10.5, "refractive_index_at_589_nm": 4.31, "refractive_index_at_589_nm_by_polarisation": {"along a": 4.13, "along b": 4.43, "along c": 4.37}, "birefringence_at_long_wavelengths": 0.159, "birefringence_at_589_nm": 0.307, "abbe_number": null, "onset_of_direct_absorption_at_1_per_μm_eV": 1.44, "onset_above_band_gap_eV": 0.81, "onset_of_direct_absorption_at_10_per_μm_eV": 1.99, "direct_absorption_at_589_nm_per_μm": 18, "efficiency_of_an_ideal_solar_cell_0.5_μm_thick_by_direct_absorption_percent": 12.5}, "ground_state": {"method": "r²SCAN+rVV10", "program": "dft", "energy_above_hull_meV_per_atom": 0, "magnetic_order": "none"}, "notes_on_the_results": {"notes": ["Every transition is moved up by 0.25 eV, which makes the least direct gap 0.68 eV, as in HSE06. The band gap in HSE06 is 0.63 eV, and without phonons nothing is absorbed between the two.", "The transition across r²SCAN+rVV10's least direct gap, at the zone-boundary point k = (0, 0.5, 0.5), is forbidden or nearly so: its Kane energy 2|p|²/m is under 0.01 eV. The first transition at that point whose mean Kane energy is 1 eV or more lies 1.18 eV higher.", "Direct absorption that is under 1 per μm, but can still matter in a thick piece, begins at the least direct gap of 0.68 eV.", "Some polarisation reaches 1 per μm at 0.87 eV, but from 1.02 to 1.24 eV none does, and only at 1.48 eV do they all. By axis, it is first reached at 1.47 eV along a, 1.48 eV along b and 0.87 eV along c. In between, the strongest absorption falls back to 0.47 per μm, at 1.12 eV.", "Up to 8 eV, the mean ε₂, smoothed by 0.1 eV, has a peak of 16 at 3.3 eV.", "Light of 589 nm lies above the direct gap, so the index there is the real part of a complex one, which we haven't tested and which can change fast with the wavelength. The mean index doesn't rise from 656 nm to 486, where it is 4.06 and 3.92, so it has no Abbe number.", "Sunlight (AM1.5G) offers 61.4 mA/cm² above the band gap of 0.63 eV, of which a film 500 nm thick on a mirror, with no reflection at its front, absorbs 39.3 by direct transitions. With only the radiative loss of a perfect absorber with that gap, a film's efficiency would be 12.5%.", "A weaker band lies below the main absorption, and the onset at 1 per μm may be either's.", "The onsets share the error of HSE06's gap. In our tests on 27 semiconductors to which it gave under 1 eV, HSE06 missed the measured gap by 0.2 eV on average.", "The remaining notes are on the crystal's structure and ground state.", "In r²SCAN+rVV10, a gap as narrow as this crystal's is often half the real one, or less."]}, "run_times": {"this_property": ["HSE06 single point with band energies (56 atoms, 2 k-points, bands at 7 k-points): 2.0 min on 32 vCPUs (Intel Xeon).", "r²SCAN+rVV10 single point with independent-particle optics (56 atoms, 24 k-points, 12-point k-mesh for the optics, 795 bands, k·p interpolation between the k-points): 4.8 min on 16 vCPUs (Intel Xeon).", "r²SCAN+rVV10 single point with independent-particle optics (56 atoms, 24 k-points, 1 k-point for the optics, 232 empty bands): 3.0 min on 16 vCPUs (Intel Xeon).", "Together these used 3.1 vCPU-hours."]}}